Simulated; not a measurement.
{"formula": "Ta2Ni9Sn", "space_group": "P4/mmm", "property": "magnetic moments under pressure", "method": {"name": "r²SCAN, from cells of slightly less and more volume with the shape and atoms relaxed, at 0 K", "program": "dft", "known_error": "In our tests of r²SCAN on three strongly magnetic metals, the net moment's fall with pressure was within 12% of the measured one in two of them, but three times too small in YFe₂, and in 29 crystals whose d ln m/d ln V was 1 or more, another meta-GGA found no magnetic order in half, and typically differed by a factor of two in the rest."}, "notes": ["The values leave out spin–orbit coupling."], "caution": "The crystal's structure or ground state is in some doubt; see the notes after the results.", "values": {"log_moment_slope_with_log_volume": 3.12, "hydrostatic_bulk_modulus_GPa": 213}, "structure": {"cell": {"a": 3.656, "c": 10.998}, "sites": [["Ta", "2g", 0, 0, 0.3317], ["Ni", "1c", 0.5, 0.5, 0], ["Ni", "2e", 0, 0.5, 0.5], ["Ni", "2h", 0.5, 0.5, 0.3392], ["Ni", "4i", 0, 0.5, 0.176], ["Sn", "1a", 0, 0, 0]], "relaxed_in": "r²SCAN", "starting_structure": "a calculated one from the Alexandria database"}, "ground_state": {"method": "r²SCAN", "program": "dft", "energy_above_hull_meV_per_atom": 43, "magnetic_order": "ferromagnetic", "kind_of_order_is_decided_in_this_method": false}, "notes_on_the_results": {"notes": ["With 2% less and more volume (steps of 0.02 in ln V), and the shape and atoms relaxed, in the same magnetic order, the pressure changes by +4.46 and −4.05 GPa, which is a bulk modulus of 213 GPa. Each 1% of volume changes a by 0.31% and c by 0.37%.", "The integral of the spin density's size, which is 0.10 μB per atom, changes by −6.58% when squeezed and by +5.90% when stretched, so d ln m/d ln V is 3.12. The net moment changes by −0.052 and +0.044 μB per formula unit.", "The remaining notes are on the crystal's structure and ground state.", "The magnetic order is undecided, since the lowest states are too close to rank with confidence. DFT often gives a metal weak moments that the real one lacks, so this one's may not be real."]}, "run_times": {"this_property": ["r²SCAN relaxation in a fixed cell, 7 runs (12 atoms, 588 k-points, spin-polarised): from 13 s (3 steps) to 50 s (4 steps) on 16 vCPUs, summing to 3.5 min."]}}